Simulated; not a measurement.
{"material": "Bi(0001) on LaGaO₃(100) (orthorhombic perovskite structure)", "family": "metal films on oxides and halides", "design": {"metal": "Bi(0001)", "substrate": "LaGaO3(100)"}, "interface": "Bi(0001) on LaGaO₃(100) (orthorhombic perovskite structure)", "metal_structure": "α-arsenic", "model": "A clean film on a clean face, at 0 K. It is strained to a common cell with at least six of its atoms to a layer, and never to a smaller one or a multiple of that, even where the two lattices match, so it usually meets the face at many different sites. The work of adhesion is the work to part them, or twice the metal's surface energy if that is less. The contact angle follows from it by the Young–Dupré equation.", "method": "r²SCAN+rVV10 with PAW at 450 eV, in the DFT code. The learned potential PET-MAD searched for the face's reconstruction and the film's placing, and DFT relaxed the lowest that it found, with the ceramic's lower half held and the film's outer layers rigid. There is no dipole correction. Each material's crystal and surface energy, and an insulator's band edges, were calculated once beforehand, and aren't among this design's timed runs.", "check_against_measurements": {"summary": "The work of adhesion was compared with published wetting, mostly read at second hand (Harding 1970, Ogino 1973, Li 1992, Gladkikh 2015, and others). Nearly all is of liquid drops, whose works were divided by 0.78, the median ratio of the liquids' measured tensions to the calculated surface energies. On 46 pairs, changes were 0.73 J/m² off, against 0.84 for predicting none, but changes of substrate alone were no better than predicting none, and Fe, Co and Ni on silica came out about 1 J/m² too low. So the least change is supported only for a change of metal. A single contact angle, fitted to all pairs, does better, at 0.60. Pairs that reacted in the laboratory were left out, though some are allowed here, such as Ti on MgO. The angle was not scored, and the height and the barrier are unchecked. Three pairs that were found later, on Y₂O₃ and BaTiO₃, were missed by 0.4 to 0.6 J/m², and leave those figures nearly as they are. Only 16 of the listed crystals were compared, so the rest are unchecked, as are films of Sb, Bi and compounds.", "properties": {"work of adhesion": {"bar": "missed, with an error in a change of 0.73 J/m² where at most 0.45 was allowed, and 73% of signs right where 80% were needed", "least_change_taken_as_resolved": "0.8 J/m²"}}, "failed": {"a work of adhesion's change between two substrates": "an error in a change of 0.68 J/m², against a bar of 0.45 and 0.60 for predicting no change"}}, "known_limit": "The work to part is the strained film's, while the metal's surface energy is the unstrained one. The contact angle, the cap on the work of adhesion and any interface energy therefore mix the two, and may be biased where the strain changes the film's area by over 5%, as it does in this cell. The size of that bias wasn't calculated.", "warnings": ["To fit the cell, the film is strained by over 7% in one direction, far more than a thick film would hold. The work to part is that strained film's, while the metal's surface energy, which sets the contact angle and caps the work of adhesion, is the unstrained one.", "There is no spin–orbit coupling, which weakens the bonds of metallic bismuth, and lowers the conduction edge of a compound of lead or bismuth."], "work_of_adhesion_J_per_m2": 0.43, "work_to_part_J_per_m2": 0.43, "work_to_part_before_sides_relax_J_per_m2": 0.45, "work_to_part_by_PET_MAD_J_per_m2": 0.25, "given_back_as_sides_relax_J_per_m2": {"film": 0.01, "ceramic": 0.01}, "contact_angle_degrees": 68, "metal_surface_energy_J_per_m2": 0.31, "ceramic_surface_energy_mean_of_both_faces_J_per_m2": 1.59, "first_layer_above_highest_ceramic_atom_angstrom": 2.61, "first_layer_to_nearest_ceramic_atom": {"Bi–O": {"least_angstrom": 3.1, "mean_angstrom": 3.53, "film_atoms": 8, "film_atoms_near_the_least": 3, "near_means_within_angstrom": 0.35}, "Bi–La": {"least_angstrom": 3.58, "mean_angstrom": 3.88, "film_atoms": 8, "film_atoms_near_the_least": 5, "near_means_within_angstrom": 0.35}, "Bi–Ga": {"least_angstrom": 4.04, "mean_angstrom": 4.46, "film_atoms": 8, "film_atoms_near_the_least": 5, "near_means_within_angstrom": 0.35}}, "in_the_top_angstrom_of_a_cell_of_the_bare_face": "3 O and 1 La", "area_angstrom2": 128.1, "film_principal_strains": [-0.0095, -0.0863], "angle_as_laid_between_film_shortest_in_plane_bond_and_face_shortest_repeat_degrees": 0.0, "k_mesh": [3, 2, 1], "electron_barrier_with_HSE06_edges_eV": 2.13, "ceramic_HSE06_gap_on_its_mesh_eV": 5.53, "barrier_range_over_the_middle_atoms_eV": 0.49, "barrier_definition": "The bulk's HSE06 conduction edge, lined up on the electrostatic potential at the slab's middle atoms, less the slab's r²SCAN+rVV10 Fermi level. The range is the span of those atoms' line-ups. That span is between single sites of a thin, relaxed slab, and isn't the mean's error. In 173 test designs the innermost atoms alone moved the mean by at most about 0.25 eV.", "bulk_HSE06_and_r2SCAN_edges_seconds_on_16_CPUs": 175, "crystals": ["LaGaO₃ is indexed in Pnma, with a = 5.481 Å, b = 7.755 Å, c = 5.508 Å, as DFT relaxed it. It started from the Crystallography Open Database's entry 1526869, which PET-MAD relaxed first.", "Bi is indexed in R-3m, with a = 4.521 Å, c = 12.034 Å, as DFT relaxed it. It started from the Crystallography Open Database's entry 9009658, which PET-MAD relaxed first."], "structure_relaxed_by_PET_MAD": {"cell_angstrom": [[-7.755, 0.0, 0.0], [0.0, -16.523, 0.0], [0.0, 0.0, 34.253]], "elements": ["O", "O", "O", "O", "O", "O", "La", "La", "La", "O", "O", "O", "Ga", "Ga", "Ga", "Ga", "Ga", "Ga", "O", "O", "O", "La", "La", "La", "O", "O", "O", "O", "O", "O", "O", "O", "O", "O", "O", "O", "La", "La", "La", "O", "O", "O", "Ga", "Ga", "Ga", "Ga", "Ga", "Ga", "O", "O", "O", "La", "La", "La", "O", "O", "O", "O", "O", "O", "O", "O", "O", "O", "O", "O", "La", "La", "La", "O", "O", "O", "Ga", "Ga", "Ga", "Ga", "Ga", "Ga", "O", "O", "O", "La", "La", "La", "O", "O", "O", "O", "O", "O", "O", "O", "O", "O", "O", "O", "La", "La", "La", "O", "O", "O", "Ga", "Ga", "Ga", "Ga", "Ga", "Ga", "O", "O", "O", "La", "La", "La", "O", "O", "O", "O", "O", "O", "Bi", "Bi", "Bi", "Bi", "Bi", "Bi", "Bi", "Bi", "Bi", "Bi", "Bi", "Bi", "Bi", "Bi", "Bi", "Bi", "Bi", "Bi", "Bi", "Bi", "Bi", "Bi", "Bi", "Bi", "Bi", "Bi", "Bi", "Bi", "Bi", "Bi", "Bi", "Bi", "Bi", "Bi", "Bi", "Bi", "Bi", "Bi", "Bi", "Bi", "Bi", "Bi", "Bi", "Bi", "Bi", "Bi", "Bi", "Bi"], "positions_angstrom": [[-3.956, -9.278, 5.5], [-3.956, -3.77, 5.5], [-3.956, -14.785, 5.5], [-7.678, -9.276, 5.5], [-7.678, -3.769, 5.5], [-7.678, -14.784, 5.5], [-1.939, -8.378, 6.322], [-1.939, -2.87, 6.322], [-1.939, -13.886, 6.322], [-5.818, -5.89, 6.349], [-5.818, -0.383, 6.349], [-5.818, -11.398, 6.349], [-7.688, -10.859, 6.534], [-7.688, -5.351, 6.534], [-7.688, -16.366, 6.534], [-3.948, -10.859, 6.534], [-3.948, -5.351, 6.534], [-3.948, -16.366, 6.534], [-1.939, -10.858, 6.51], [-1.939, -5.35, 6.51], [-1.939, -16.366, 6.51], [-5.817, -8.298, 6.552], [-5.817, -2.79, 6.552], [-5.817, -13.805, 6.552], [-3.663, -7.027, 7.59], [-3.663, -1.52, 7.59], [-3.663, -12.535, 7.59], [-0.216, -7.027, 7.591], [-0.216, -1.52, 7.591], [-0.216, -12.535, 7.591], [-4.142, -9.834, 8.124], [-4.142, -4.327, 8.124], [-4.142, -15.342, 8.124], [-7.49, -9.834, 8.124], [-7.49, -4.326, 8.124], [-7.49, -15.342, 8.124], [-1.939, -5.577, 9.069], [-1.939, -0.07, 9.069], [-1.939, -11.085, 9.069], [-5.817, -7.89, 9.191], [-5.817, -2.382, 9.191], [-5.817, -13.397, 9.191], [-7.738, -8.243, 9.205], [-7.738, -2.735, 9.205], [-7.738, -13.75, 9.205], [-3.896, -8.243, 9.205], [-3.896, -2.735, 9.205], [-3.896, -13.75, 9.205], [-1.939, -8.593, 9.18], [-1.939, -3.085, 9.18], [-1.939, -14.1, 9.18], [-5.817, -11.009, 9.418], [-5.817, -5.502, 9.418], [-5.817, -16.517, 9.418], [-3.596, -6.764, 10.479], [-3.596, -1.256, 10.479], [-3.596, -12.271, 10.479], [-0.282, -6.764, 10.479], [-0.282, -1.256, 10.479], [-0.282, -12.271, 10.479], [-4.136, -9.498, 10.826], [-4.131, -3.99, 10.831], [-4.124, -15.004, 10.828], [-7.495, -9.498, 10.824], [-7.5, -3.989, 10.831], [-7.506, -15.003, 10.828], [-1.94, -8.258, 11.779], [-1.94, -2.756, 11.79], [-1.941, -13.779, 11.782], [-5.817, -5.87, 12.025], [-5.817, -0.347, 12.03], [-5.816, -11.378, 12.041], [-0.012, -11.024, 12.034], [-0.011, -5.513, 12.049], [-0.013, -16.533, 12.043], [-3.866, -11.024, 12.035], [-3.868, -5.514, 12.048], [-3.866, -16.533, 12.045], [-1.94, -10.668, 12.077], [-1.94, -5.164, 12.095], [-1.939, -16.187, 12.094], [-5.818, -8.35, 12.196], [-5.817, -2.845, 12.204], [-5.816, -13.872, 12.2], [-3.599, -7.119, 13.128], [-3.616, -1.615, 13.12], [-3.593, -12.618, 13.135], [-0.282, -7.117, 13.128], [-0.261, -1.612, 13.122], [-0.282, -12.626, 13.122], [-4.113, -9.844, 13.707], [-4.129, -4.349, 13.724], [-4.112, -15.355, 13.711], [-7.517, -9.846, 13.7], [-7.504, -4.348, 13.722], [-7.52, -15.356, 13.713], [-1.94, -5.58, 14.68], [-1.941, -0.083, 14.69], [-1.939, -11.089, 14.641], [-5.82, -8.057, 14.707], [-5.817, -2.556, 14.72], [-5.813, -13.572, 14.689], [-0.075, -8.156, 14.711], [-0.072, -2.648, 14.708], [-0.082, -13.665, 14.709], [-3.799, -8.16, 14.71], [-3.804, -2.647, 14.709], [-3.795, -13.666, 14.717], [-1.934, -8.716, 14.921], [-1.939, -3.182, 14.863], [-1.938, -14.211, 14.926], [-5.819, -11.183, 14.965], [-5.817, -5.676, 15.026], [-5.82, -0.152, 15.005], [-3.748, -6.628, 15.825], [-3.779, -1.101, 15.811], [-3.765, -12.12, 15.828], [-0.129, -6.615, 15.822], [-0.105, -1.106, 15.818], [-0.11, -12.11, 15.796], [-5.801, -14.364, 18.269], [-9.694, -12.291, 18.186], [-5.818, -18.495, 18.324], [-9.689, -16.36, 18.41], [-5.806, -22.51, 18.537], [-9.706, -20.506, 18.39], [-5.816, -26.665, 18.388], [-9.706, -24.533, 18.206], [-7.133, -16.392, 20.04], [-11.072, -14.242, 20.026], [-7.227, -20.426, 20.145], [-11.078, -18.438, 20.058], [-7.263, -24.645, 20.039], [-10.986, -22.599, 20.124], [-7.19, -12.301, 19.946], [-10.959, -26.689, 19.942], [-8.8, -14.276, 23.129], [-4.923, -12.211, 23.129], [-8.8, -18.407, 23.129], [-4.923, -16.341, 23.129], [-8.8, -22.537, 23.129], [-4.923, -20.472, 23.129], [-8.8, -26.668, 23.129], [-4.923, -24.603, 23.129], [-6.215, -14.276, 24.742], [-10.093, -12.211, 24.742], [-6.215, -18.407, 24.742], [-10.093, -16.341, 24.742], [-6.215, -22.537, 24.742], [-10.093, -20.472, 24.742], [-6.215, -26.668, 24.742], [-10.093, -24.603, 24.742], [-7.508, -16.341, 27.14], [-11.386, -14.276, 27.14], [-7.508, -20.472, 27.14], [-11.386, -18.407, 27.14], [-7.508, -24.603, 27.14], [-11.386, -22.537, 27.14], [-7.508, -12.211, 27.14], [-11.386, -26.668, 27.14], [-8.8, -14.276, 28.753], [-4.923, -12.211, 28.753], [-8.8, -18.407, 28.753], [-4.923, -16.341, 28.753], [-8.8, -22.537, 28.753], [-4.923, -20.472, 28.753], [-8.8, -26.668, 28.753], [-4.923, -24.603, 28.753]]}, "structure_relaxed_by_DFT": {"cell_angstrom": [[-7.755, 0.0, 0.0], [0.0, -16.523, 0.0], [0.0, 0.0, 34.253]], "elements": ["O", "O", "O", "O", "O", "O", "La", "La", "La", "O", "O", "O", "Ga", "Ga", "Ga", "Ga", "Ga", "Ga", "O", "O", "O", "La", "La", "La", "O", "O", "O", "O", "O", "O", "O", "O", "O", "O", "O", "O", "La", "La", "La", "O", "O", "O", "Ga", "Ga", "Ga", "Ga", "Ga", "Ga", "O", "O", "O", "La", "La", "La", "O", "O", "O", "O", "O", "O", "O", "O", "O", "O", "O", "O", "La", "La", "La", "O", "O", "O", "Ga", "Ga", "Ga", "Ga", "Ga", "Ga", "O", "O", "O", "La", "La", "La", "O", "O", "O", "O", "O", "O", "O", "O", "O", "O", "O", "O", "La", "La", "La", "O", "O", "O", "Ga", "Ga", "Ga", "Ga", "Ga", "Ga", "O", "O", "O", "La", "La", "La", "O", "O", "O", "O", "O", "O", "Bi", "Bi", "Bi", "Bi", "Bi", "Bi", "Bi", "Bi", "Bi", "Bi", "Bi", "Bi", "Bi", "Bi", "Bi", "Bi", "Bi", "Bi", "Bi", "Bi", "Bi", "Bi", "Bi", "Bi", "Bi", "Bi", "Bi", "Bi", "Bi", "Bi", "Bi", "Bi", "Bi", "Bi", "Bi", "Bi", "Bi", "Bi", "Bi", "Bi", "Bi", "Bi", "Bi", "Bi", "Bi", "Bi", "Bi", "Bi"], "positions_angstrom": [[-3.956, -9.278, 5.5], [-3.956, -3.77, 5.5], [-3.956, -14.785, 5.5], [-7.678, -9.276, 5.5], [-7.678, -3.769, 5.5], [-7.678, -14.784, 5.5], [-1.939, -8.378, 6.322], [-1.939, -2.87, 6.322], [-1.939, -13.886, 6.322], [-5.818, -5.89, 6.349], [-5.818, -0.383, 6.349], [-5.818, -11.398, 6.349], [-7.688, -10.859, 6.534], [-7.688, -5.351, 6.534], [-7.688, -16.366, 6.534], [-3.948, -10.859, 6.534], [-3.948, -5.351, 6.534], [-3.948, -16.366, 6.534], [-1.939, -10.858, 6.51], [-1.939, -5.35, 6.51], [-1.939, -16.366, 6.51], [-5.817, -8.298, 6.552], [-5.817, -2.79, 6.552], [-5.817, -13.805, 6.552], [-3.663, -7.027, 7.59], [-3.663, -1.52, 7.59], [-3.663, -12.535, 7.59], [-0.216, -7.027, 7.591], [-0.216, -1.52, 7.591], [-0.216, -12.535, 7.591], [-4.142, -9.834, 8.124], [-4.142, -4.327, 8.124], [-4.142, -15.342, 8.124], [-7.49, -9.834, 8.124], [-7.49, -4.326, 8.124], [-7.49, -15.342, 8.124], [-1.939, -5.577, 9.069], [-1.939, -0.07, 9.069], [-1.939, -11.085, 9.069], [-5.817, -7.89, 9.191], [-5.817, -2.382, 9.191], [-5.817, -13.397, 9.191], [-7.738, -8.243, 9.205], [-7.738, -2.735, 9.205], [-7.738, -13.75, 9.205], [-3.896, -8.243, 9.205], [-3.896, -2.735, 9.205], [-3.896, -13.75, 9.205], [-1.939, -8.593, 9.18], [-1.939, -3.085, 9.18], [-1.939, -14.1, 9.18], [-5.817, -11.009, 9.418], [-5.817, -5.502, 9.418], [-5.817, -16.517, 9.418], [-3.596, -6.764, 10.479], [-3.596, -1.256, 10.479], [-3.596, -12.271, 10.479], [-0.282, -6.764, 10.479], [-0.282, -1.256, 10.479], [-0.282, -12.271, 10.479], [-4.137, -9.494, 10.814], [-4.138, -3.987, 10.817], [-4.133, -15.0, 10.817], [-7.5, -9.494, 10.813], [-7.499, -3.987, 10.817], [-7.504, -15.0, 10.817], [-1.94, -8.261, 11.796], [-1.94, -2.755, 11.802], [-1.94, -13.779, 11.792], [-5.819, -5.857, 11.999], [-5.818, -0.344, 11.983], [-5.818, -11.368, 11.986], [-0.007, -11.016, 12.03], [-0.01, -5.504, 12.036], [-0.007, -16.522, 12.037], [-3.875, -11.015, 12.03], [-3.872, -5.504, 12.036], [-3.874, -16.522, 12.038], [-1.941, -10.658, 12.054], [-1.941, -5.155, 12.064], [-1.941, -16.174, 12.065], [-5.82, -8.335, 12.181], [-5.818, -2.823, 12.188], [-5.818, -13.845, 12.185], [-3.623, -7.103, 13.106], [-3.628, -1.598, 13.103], [-3.607, -12.605, 13.111], [-0.26, -7.102, 13.107], [-0.254, -1.596, 13.106], [-0.274, -12.611, 13.103], [-4.125, -9.832, 13.687], [-4.127, -4.322, 13.693], [-4.128, -15.337, 13.693], [-7.517, -9.833, 13.683], [-7.515, -4.321, 13.693], [-7.511, -15.339, 13.694], [-1.945, -5.559, 14.675], [-1.942, -0.062, 14.665], [-1.942, -11.075, 14.63], [-5.823, -8.077, 14.706], [-5.82, -2.565, 14.728], [-5.82, -13.563, 14.692], [-0.069, -8.143, 14.694], [-0.066, -2.629, 14.698], [-0.071, -13.651, 14.692], [-3.817, -8.146, 14.691], [-3.821, -2.627, 14.698], [-3.815, -13.65, 14.697], [-1.941, -8.678, 14.827], [-1.944, -3.144, 14.815], [-1.942, -14.179, 14.851], [-5.824, -11.135, 15.017], [-5.821, -5.645, 14.987], [-5.822, -0.11, 15.05], [-3.765, -6.604, 15.773], [-3.783, -1.069, 15.766], [-3.775, -12.103, 15.784], [-0.124, -6.593, 15.772], [-0.106, -1.079, 15.774], [-0.115, -12.094, 15.76], [-5.821, -14.348, 18.285], [-9.708, -12.236, 18.284], [-5.838, -18.45, 18.463], [-9.696, -16.356, 18.396], [-5.826, -22.496, 18.552], [-9.716, -20.499, 18.427], [-5.81, -26.641, 18.466], [-9.726, -24.612, 18.279], [-7.187, -16.313, 20.11], [-11.086, -14.27, 20.047], [-7.235, -20.451, 20.222], [-11.055, -18.41, 20.112], [-7.279, -24.623, 20.096], [-11.013, -22.6, 20.132], [-7.197, -12.287, 19.999], [-10.991, -26.689, 20.087], [-8.76, -14.283, 22.843], [-4.882, -12.218, 22.843], [-8.76, -18.414, 22.843], [-4.882, -16.348, 22.843], [-8.76, -22.544, 22.843], [-4.882, -20.479, 22.843], [-8.76, -26.675, 22.843], [-4.882, -24.61, 22.843], [-6.175, -14.283, 24.455], [-10.053, -12.218, 24.455], [-6.175, -18.414, 24.455], [-10.053, -16.348, 24.455], [-6.175, -22.544, 24.455], [-10.053, -20.479, 24.455], [-6.175, -26.675, 24.455], [-10.053, -24.61, 24.455], [-7.468, -16.348, 26.854], [-11.345, -14.283, 26.854], [-7.468, -20.479, 26.854], [-11.345, -18.414, 26.854], [-7.468, -24.61, 26.854], [-11.345, -22.544, 26.854], [-7.468, -12.218, 26.854], [-11.345, -26.675, 26.854], [-8.76, -14.283, 28.467], [-4.882, -12.218, 28.467], [-8.76, -18.414, 28.467], [-4.882, -16.348, 28.467], [-8.76, -22.544, 28.467], [-4.882, -20.479, 28.467], [-8.76, -26.675, 28.467], [-4.882, -24.61, 28.467]]}, "run_times": ["search of a film's placings with PET-MAD (168 atoms): 122 s on 16 vCPUs (Intel Xeon).", "r²SCAN+rVV10 relaxation of a slab, 5 runs (48 to 168 atoms): 81 to 834 s each on 16 vCPUs (AMD EPYC, Intel Xeon).", "r²SCAN+rVV10 levels of a slab (168 atoms): 189 s on 16 vCPUs (AMD EPYC)."]}